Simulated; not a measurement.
{"material": "amorphous Ge₁₆Se₈₄", "family": "infrared chalcogenide glasses", "design": {"base": "Se", "second": "Ge", "second_percent": 16, "third": null, "third_percent": 0, "fourth": null, "fourth_percent": 0}, "nominal_atomic_percent": {"Ge": 16.0, "Se": 84.0}, "method": "One cell of this glass, which learned potentials quenched from the melt and DFT then relaxed. One cell's values scatter about the glass's. The melts were cooled under a load, which was chosen to bring six trial glasses near their measured densities. So fast a quench leaves more disorder than a real glass has, and the composition may really crystallise or unmix. VASP then calculated the cells in r²SCAN+rVV10 at one k-point, without spin. A cell counts as relaxed if no force is over 0.15 eV/Å. A learned potential proposes how the ions follow a strain or a field, and directions in which it slides are pinned. That can leave one cell's modulus a fifth too high. The moduli are Voigt's averages, an upper bound. Neighbours are counted within 0.4 Å of the sum of their covalent radii but not across four-membered rings, and their means are over the atoms. The mean bond length averages each kind of bond's median. The formation energy is from the elements' crystals and molecules, whose runs had their own cutoff and k-meshes, with no correction. The electrons' responses are plain r²SCAN's. The spectrum is of independent electrons on a finer mesh, with the empty bands raised by HSE06's shift. Tauc's line is fitted where α is 100,000 to 400,000 per cm. The index is at 1550 nm, from that spectrum alone. The index leaves out the defects' absorption, below the Tauc gap or under 0.25 eV in r²SCAN. A nearly gapless cell's index can be a fifth from the others'.", "check_against_measurements": {"summary": "Against measurements on chalcogenide films and glasses, this method's mean error, and its root-mean-square error in a change, were: density 3% low and 4% (32 cases, and 1 with no value); Young's modulus 14% low and 20% (32 cases); index 7% high and 11% (18 cases); dielectric constant κ 4% high and 24% (8 cases, and 2 with no value); Tauc gap 22% low and 29% (27 cases). Over amorphous materials of all sorts, they were 1% high and 2% for 50 bond lengths, and 1% high and 13% for 53 coordination numbers. Between like materials the Tauc gap did no better than predicting no change. There were too few cases to judge dielectric constant κ. No formation energy or thermal conductivity was compared.", "properties": {"density": {"bar": "met", "least_change_taken_as_resolved": "10%"}, "Young's modulus": {"bar": "missed, with an error in a change of 20%, against a bar of 13% and 44% for predicting no change", "least_change_taken_as_resolved": "22%"}, "refractive index": {"bar": "missed, with an error in a change of 11%, against a bar of 3.5% and 22% for predicting no change", "least_change_taken_as_resolved": "13%"}, "mean bond length": {"bar": "missed, with an error in a change of 2.7% among films, against a bar of 2% and 22% for predicting no change", "least_change_taken_as_resolved": "4%"}, "mean coordination number": {"bar": "missed, with an error in a change of 13% (15% among films), against a bar of 10% and 69% for predicting no change", "least_change_taken_as_resolved": "17%"}}, "failed": {"Tauc gap, between like materials": "an error in a change of 29%, against a bar of 9% and 24% for predicting no change"}}, "atoms_in_the_cell": {"Ge": 16, "Se": 84}, "density_g_per_cm3": 4.182, "youngs_modulus_gpa": 10.962, "mean_coordination": 2.32, "mean_bond_length_angstrom": 2.372, "formation_energy_ev_per_atom": -0.059, "bulk_modulus_gpa": 9.669, "shear_modulus_gpa": 4.18, "failures": [], "structure_from_the_learned_potential": {"cubic_cell_side_angstrom": 14.556, "positions_angstrom": {"Ge": [[2.726, 2.571, 1.426], [5.05, 2.493, 13.298], [3.446, 12.053, 6.766], [0.189, 5.86, 5.122], [11.775, 1.482, 13.6], [0.882, 10.674, 13.128], [13.819, 7.954, 11.061], [10.667, 3.87, 0.546], [8.675, 11.637, 12.882], [4.96, 0.022, 1.351], [5.53, 10.694, 11.487], [10.808, 6.765, 9.417], [10.046, 5.962, 2.607], [8.755, 8.945, 11.704], [4.899, 5.094, 10.762], [0.36, 9.28, 5.215]], "Se": [[8.585, 1.062, 3.717], [2.868, 11.988, 13.136], [4.828, 10.541, 7.943], [3.342, 11.211, 4.507], [4.243, 1.72, 9.913], [0.929, 2.655, 5.112], [8.622, 3.238, 8.763], [10.307, 10.319, 5.505], [1.251, 11.953, 7.667], [13.459, 3.875, 5.319], [4.265, 10.054, 13.417], [6.591, 3.913, 7.802], [13.219, 7.64, 5.497], [14.09, 11.203, 4.092], [7.262, 12.934, 8.597], [0.885, 9.273, 0.513], [2.736, 0.334, 0.602], [8.277, 9.548, 13.963], [9.473, 6.924, 7.45], [10.923, 14.183, 12.411], [14.435, 3.561, 14.221], [0.544, 1.156, 10.531], [13.894, 0.355, 7.011], [5.158, 6.204, 4.385], [3.86, 6.853, 11.96], [10.968, 3.564, 12.782], [10.118, 10.805, 11.167], [6.741, 8.95, 10.438], [12.125, 5.391, 1.63], [12.797, 1.206, 10.056], [8.561, 13.382, 3.11], [4.274, 14.278, 6.998], [6.804, 9.466, 4.471], [13.079, 12.327, 0.82], [7.279, 7.119, 4.635], [8.006, 10.244, 6.274], [2.157, 8.271, 3.976], [4.037, 2.718, 3.403], [14.166, 1.36, 13.48], [6.543, 13.876, 6.548], [4.847, 0.49, 3.677], [6.533, 1.429, 0.252], [3.051, 3.739, 10.09], [4.463, 7.497, 1.066], [8.58, 4.874, 1.064], [12.756, 13.805, 8.755], [11.839, 4.601, 9.511], [6.714, 12.661, 12.075], [1.043, 9.635, 7.484], [12.103, 9.013, 2.356], [3.825, 11.326, 9.977], [11.078, 12.165, 6.649], [13.972, 5.141, 8.726], [9.612, 6.758, 11.501], [6.396, 12.497, 3.516], [1.125, 6.378, 2.991], [0.52, 5.93, 10.634], [11.038, 1.629, 1.285], [0.359, 7.242, 14.029], [9.355, 4.585, 4.481], [5.555, 12.297, 1.293], [3.517, 4.016, 14.277], [6.098, 5.935, 8.881], [0.509, 3.255, 1.909], [4.98, 5.429, 2.185], [6.504, 3.873, 12.046], [13.619, 12.205, 13.095], [3.846, 0.832, 12.037], [2.011, 3.368, 7.07], [10.59, 5.047, 6.373], [9.076, 14.233, 9.221], [1.357, 0.633, 8.249], [12.355, 8.535, 9.281], [11.449, 14.028, 5.2], [5.566, 7.356, 13.577], [9.658, 13.275, 14.26], [2.097, 5.747, 6.59], [1.564, 12.464, 3.712], [0.95, 9.617, 11.016], [9.791, 0.986, 5.769], [9.923, 8.323, 2.967], [8.224, 1.552, 10.348], [12.766, 7.586, 13.16], [11.244, 10.927, 1.075]]}}, "structure_relaxed_by_dft": {"cubic_cell_side_angstrom": 14.573, "positions_angstrom": {"Ge": [[2.77, 2.602, 1.544], [4.984, 2.517, 13.399], [3.409, 12.11, 6.782], [0.284, 5.739, 4.949], [11.816, 1.439, 13.599], [0.864, 10.693, 13.074], [13.778, 7.975, 11.063], [10.76, 3.898, 0.514], [8.695, 11.673, 12.921], [5.002, 0.026, 1.392], [5.517, 10.749, 11.488], [10.784, 6.744, 9.398], [10.131, 6.011, 2.574], [8.753, 8.97, 11.714], [4.866, 5.083, 10.839], [0.485, 9.154, 5.127]], "Se": [[8.618, 0.904, 3.551], [2.832, 12.047, 13.118], [4.876, 10.684, 7.997], [3.445, 11.207, 4.544], [4.189, 1.676, 10.039], [0.85, 2.386, 5.123], [8.718, 3.385, 8.545], [10.181, 10.441, 5.5], [1.176, 11.817, 7.591], [13.509, 3.796, 5.175], [4.26, 10.133, 13.429], [6.519, 3.935, 7.904], [13.336, 7.531, 5.407], [14.171, 11.096, 4.08], [7.09, 13.27, 8.628], [0.851, 9.294, 0.442], [2.763, 0.378, 0.666], [8.279, 9.569, 13.982], [9.445, 6.938, 7.429], [10.8, 14.229, 12.411], [14.514, 3.43, 14.299], [0.417, 1.227, 10.677], [13.783, 0.231, 7.235], [5.343, 6.202, 4.466], [3.831, 6.839, 12.078], [11.163, 3.579, 12.774], [10.134, 10.828, 11.192], [6.711, 8.958, 10.469], [12.216, 5.438, 1.61], [12.711, 1.278, 10.199], [8.645, 13.19, 3.059], [4.06, 14.397, 7.07], [6.863, 9.511, 4.269], [13.157, 12.409, 0.784], [7.449, 7.192, 4.599], [7.839, 10.474, 6.135], [2.296, 8.121, 3.92], [4.199, 2.741, 3.461], [14.215, 1.221, 13.596], [6.349, 14.23, 6.548], [4.784, 0.451, 3.723], [6.534, 1.466, 0.288], [3.058, 3.741, 10.037], [4.554, 7.515, 1.116], [8.664, 4.877, 1.035], [12.628, 13.793, 9.024], [11.825, 4.579, 9.47], [6.768, 12.701, 12.007], [1.243, 9.498, 7.367], [12.215, 9.152, 2.653], [3.802, 11.446, 10.006], [10.992, 12.184, 6.771], [13.968, 5.181, 8.765], [9.611, 6.778, 11.507], [6.445, 12.415, 3.432], [1.177, 6.348, 2.829], [0.433, 5.919, 10.724], [11.08, 1.643, 1.259], [0.3, 7.263, 13.99], [9.503, 4.607, 4.446], [5.563, 12.291, 1.246], [3.531, 4.089, 14.428], [6.102, 5.971, 9.0], [0.485, 3.147, 1.992], [5.076, 5.436, 2.271], [6.446, 3.821, 12.078], [13.574, 12.164, 13.042], [3.64, 0.92, 12.198], [1.939, 3.244, 7.008], [10.765, 5.24, 6.278], [9.125, 14.32, 9.013], [1.23, 0.556, 8.425], [12.345, 8.512, 9.239], [11.28, 14.132, 5.462], [5.588, 7.4, 13.605], [9.603, 13.366, 14.313], [2.297, 5.498, 6.245], [1.652, 12.368, 3.652], [0.919, 9.625, 10.974], [9.304, 0.794, 5.806], [9.998, 8.35, 3.016], [8.769, 1.736, 10.224], [12.697, 7.591, 13.15], [11.364, 11.03, 1.292]]}}, "run_times": ["melt and quench on a learned NEP in LAMMPS, and an anneal on PET-MAD-S 1.6, 6 runs (100 atoms): 1,034 to 1,225 s each on 4 vCPUs (AMD EPYC).", "r²SCAN+rVV10 relaxation in VASP, 6 runs (100 atoms): 461 to 2,660 s each on 16 vCPUs (AMD EPYC, Intel Xeon).", "r²SCAN response to a field in VASP, 4 runs (100 atoms): 1,039 to 2,802 s each on 16 vCPUs (AMD EPYC, Intel Xeon).", "r²SCAN+rVV10 force constants in VASP, 4 runs (100 atoms): 502 to 746 s each on 16 vCPUs (AMD EPYC, Intel Xeon).", "r²SCAN+rVV10 elastic constants in VASP, 6 runs (100 atoms): 768 to 1,265 s each on 16 vCPUs (AMD EPYC, Intel Xeon).", "HSE06 levels in VASP, 4 runs (100 atoms): 193 to 287 s each on 16 vCPUs (AMD EPYC, Intel Xeon).", "r²SCAN optical spectrum in VASP, 4 runs (100 atoms): 425 to 730 s each on 16 vCPUs (AMD EPYC, Intel Xeon)."]}